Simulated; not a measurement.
{"formula": "Ce2Pd3Ge5", "space_group": "Ibam", "property": "Bader charges", "method": {"name": "r²SCAN, with Bader's analysis of the density", "program": "our DFT code", "known_error": "In our tests on over 100 crystals, our DFT code's and VASP's mean charges of an element differed by 0.01 e in the median, and by about 0.3 e at most, in perchlorates, where our DFT code's match a calculation with all the electrons."}, "notes": ["Sites are numbered by element in the order of the structure's list, and are given only where an element's atoms differ by 0.05 e or more.", "A Bader charge is not an oxidation state: in a salt it's usually smaller, and in an alloy it also counts how the atoms share the space.", "Our own script averages the atoms' charges, and gives any maximum of the density on a bond between two like atoms of a non-metal or metalloid to those atoms.", "Electrons between the atoms, as in an electride, count as an atom's unless the density has a maximum there.", "The remaining notes are on the crystal's structure and ground state.", "r²SCAN leaves the 4f electron of trivalent Ce at the Fermi level, which can make an insulator a metal. A partly filled 4f shell has several states in r²SCAN, and a calculation can end in one that is up to 0.1 eV per atom above the lowest.", "r²SCAN can give a metal moments that are too large, or that the real one lacks, and can choose the wrong order."], "caution": "The crystal's structure or ground state is in some doubt; see the notes after the results.", "structure": {"cell": {"a": 10.183, "b": 12.112, "c": 6.226}, "sites": [["Ce", "8j", 0.2313, 0.3709, 0], ["Pd", "4a", 0, 0, 0.25], ["Pd", "8j", 0.108, 0.6405, 0], ["Ge", "4b", 0.5, 0, 0.25], ["Ge", "8g", 0, 0.2248, 0.25], ["Ge", "8j", 0.1544, 0.1069, 0]], "relaxed_in": "r²SCAN", "starting_structure": "a calculated one from the Open Quantum Materials Database"}, "values": {"mean_charges_e": {"Ce": 1.54, "Pd": -0.72, "Ge": -0.18}, "charges_of_unlike_sites_e": {"Pd1": -0.57, "Pd2": -0.8, "Ge1": -0.16, "Ge2": -0.13, "Ge3": -0.24}, "mean_basin_volumes_Å3": {"Ce": 21.0, "Pd": 19.6, "Ge": 18.2}}, "ground_state": {"method": "r²SCAN", "program": "our DFT code", "energy_above_hull_meV_per_atom": 0, "magnetic_order": "antiferromagnetic", "kind_of_order_is_decided_in_this_method": false}, "notes_on_the_results": {"notes": ["The remaining notes are on the crystal's structure and ground state.", "The magnetic order is undecided, since the lowest states are too close to rank with confidence.", "A distortion to a lower symmetry shifts atoms by up to 0.01 Å, which is averaged out in the structure that is given."]}, "run_times": {"this_property": ["Our DFT code, r²SCAN single point with Bader charges, with its SCF unconverged (40 atoms, 128 k-points, spin-polarised): 71 min on 16 vCPUs (AMD EPYC).", "Our DFT code, r²SCAN single point with Bader charges, out of memory (40 atoms, 128 k-points, spin-polarised): 2 s on 32 vCPUs (AMD EPYC).", "Our DFT code, r²SCAN single point with Bader charges (40 atoms, 128 k-points, spin-polarised): 2.5 h on 16 vCPUs (AMD EPYC).", "Together these used 59 vCPU-hours."]}}